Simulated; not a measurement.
{"material": "amorphous Ga₆₄Zn₂₄W₁₂ oxide", "family": "amorphous oxide semiconductors", "design": {"base": "Ga", "second": "Zn", "second_percent": 24, "third": "W", "third_percent": 12, "fourth": null, "fourth_percent": 0}, "nominal_atomic_percent": {"Ga": 25.0, "O": 60.94, "W": 4.69, "Zn": 9.38}, "method": "One cell of this glass, which learned potentials quenched from the melt and DFT then relaxed. One cell's values scatter about the glass's. Springs kept the hot anions from pairing. So fast a quench leaves more disorder than a real glass has, and the composition may really crystallise or unmix. VASP then calculated the cells in r²SCAN+rVV10 at one k-point, without spin. A cell counts as relaxed if no force is over 0.15 eV/Å. A learned potential proposes how the ions follow a strain or a field, and directions in which it slides are pinned. That can leave one cell's modulus a fifth too high. The moduli are Voigt's averages, an upper bound. Neighbours are counted within 1.32 times the cation's usual distance to its three nearest anions, and their means are over the cations. The mean bond length averages each kind of bond's median. The formation energy is from the elements' crystals and molecules, whose runs had their own cutoff and k-meshes, with no correction. The electrons' responses are plain r²SCAN's. The spectrum is of independent electrons on a finer mesh, with the empty bands raised by HSE06's shift. Tauc's line is fitted where α is 30,000 to 200,000 per cm, and no gap is given where it ends well below the cells' lowest transitions. The index is at 633 nm, from ε∞ in a finite field, with that spectrum's dispersion.", "check_against_measurements": {"summary": "Against measurements on dense films and bulk glasses of oxides and oxynitrides, this method's mean error, and its root-mean-square error in a change, were: density 1% low and 5% (45 cases); Young's modulus 18% low and 21% (29 cases); index 1% high and 3% (34 cases); dielectric constant κ 3% low and 37% (76 cases); Tauc gap 13% low and 23% (31 cases, and 1 with no value). Over amorphous materials of all sorts, they were 1% high and 2% for 50 bond lengths, and 1% high and 13% for 53 coordination numbers. No formation energy or thermal conductivity was compared.", "properties": {"density": {"bar": "met", "least_change_taken_as_resolved": "12%"}, "Young's modulus": {"bar": "missed, with an error in a change of 21% (23% among films), against a bar of 11% and 64% for predicting no change", "least_change_taken_as_resolved": "26%"}, "refractive index": {"bar": "missed, with an error in a change of 4.1% among films, against a bar of 3.5% and 19% for predicting no change", "least_change_taken_as_resolved": "7%"}, "dielectric constant κ": {"bar": "missed, with an error in a change of 37% (45% among films), against a bar of 15% and 90% for predicting no change", "least_change_taken_as_resolved": "57%"}, "mean bond length": {"bar": "missed, with an error in a change of 2.7% among films, against a bar of 2% and 22% for predicting no change", "least_change_taken_as_resolved": "4%"}, "mean coordination number": {"bar": "missed, with an error in a change of 13% (15% among films), against a bar of 10% and 69% for predicting no change", "least_change_taken_as_resolved": "17%"}}}, "atoms_in_the_cell": {"Ga": 26, "O": 61, "W": 4, "Zn": 10}, "density_g_per_cm3": 5.438, "youngs_modulus_gpa": 95.645, "mean_coordination": 4.6, "mean_bond_length_angstrom": 1.913, "formation_energy_ev_per_atom": -1.94, "bulk_modulus_gpa": 76.161, "shear_modulus_gpa": 37.052, "failures": [], "structure_from_the_learned_potential": {"cubic_cell_side_angstrom": 10.892, "positions_angstrom": {"Ga": [[8.906, 5.651, 0.542], [4.037, 7.99, 1.741], [0.351, 3.687, 2.186], [4.021, 10.68, 0.248], [2.883, 7.926, 9.507], [4.404, 10.418, 3.38], [1.687, 6.525, 6.842], [9.431, 0.637, 3.063], [3.401, 4.302, 8.208], [6.913, 10.156, 1.487], [8.833, 2.334, 0.89], [0.041, 2.248, 5.097], [8.686, 4.23, 6.808], [7.123, 0.887, 9.723], [9.894, 1.761, 8.613], [5.429, 6.008, 10.499], [7.845, 1.802, 5.775], [6.882, 7.185, 2.136], [4.82, 4.62, 2.669], [6.627, 2.019, 2.886], [6.012, 9.887, 6.1], [5.858, 9.215, 9.168], [5.344, 2.805, 0.084], [10.575, 7.37, 9.185], [2.186, 4.429, 5.033], [1.447, 6.797, 3.3]], "O": [[10.316, 1.991, 2.05], [3.046, 7.67, 3.242], [4.263, 3.427, 6.778], [9.12, 8.451, 8.715], [0.126, 6.448, 7.701], [5.634, 6.296, 5.696], [3.491, 9.86, 1.823], [6.32, 7.421, 9.504], [0.213, 8.133, 3.472], [9.623, 4.083, 1.098], [1.339, 5.407, 2.095], [7.328, 10.345, 8.622], [6.899, 2.699, 1.141], [3.052, 7.286, 7.787], [2.028, 4.988, 9.534], [4.029, 9.359, 9.808], [1.51, 6.221, 5.043], [3.804, 0.471, 7.289], [3.23, 2.661, 9.201], [7.836, 9.325, 6.24], [3.507, 0.839, 4.39], [8.65, 1.844, 10.003], [1.389, 1.795, 6.349], [5.763, 8.655, 1.817], [0.967, 3.448, 4.02], [9.411, 3.135, 5.472], [4.611, 4.434, 0.739], [9.122, 9.692, 3.484], [5.039, 9.242, 4.643], [9.389, 6.036, 9.721], [9.963, 6.856, 1.45], [0.561, 2.233, 9.647], [2.001, 4.625, 6.911], [10.65, 9.627, 1.144], [8.243, 6.003, 6.844], [5.389, 8.804, 7.422], [9.006, 0.909, 7.043], [7.061, 5.906, 0.72], [3.707, 4.695, 4.136], [1.107, 8.277, 9.886], [8.095, 8.653, 1.186], [6.257, 0.807, 6.146], [3.699, 6.964, 0.158], [5.237, 6.404, 2.66], [8.012, 1.493, 3.967], [7.069, 3.329, 6.545], [3.981, 1.623, 0.544], [1.987, 9.832, 5.766], [5.947, 3.533, 3.626], [4.872, 5.324, 8.85], [8.308, 0.519, 1.499], [6.013, 10.599, 10.759], [5.808, 0.399, 2.6], [10.422, 9.258, 6.524], [8.105, 7.145, 3.479], [5.919, 2.21, 9.327], [9.827, 3.558, 8.101], [10.787, 0.593, 4.364], [1.82, 3.159, 1.019], [10.269, 10.8, 8.847], [2.056, 0.263, 10.613]], "W": [[9.08, 9.868, 7.475], [2.131, 2.092, 10.476], [2.667, 0.545, 5.969], [9.703, 8.533, 2.156]], "Zn": [[0.213, 9.599, 4.756], [0.389, 4.632, 8.607], [0.416, 10.11, 10.293], [2.43, 5.246, 0.486], [7.909, 6.789, 8.572], [5.382, 2.041, 7.428], [7.566, 6.78, 5.224], [5.457, 4.259, 5.507], [5.049, 6.854, 7.495], [4.54, 7.248, 4.439]]}}, "structure_relaxed_by_dft": {"cubic_cell_side_angstrom": 10.846, "positions_angstrom": {"Ga": [[8.871, 5.597, 0.574], [3.988, 7.958, 1.752], [0.375, 3.63, 2.198], [3.971, 10.622, 0.239], [2.846, 7.859, 9.472], [4.372, 10.384, 3.363], [1.644, 6.51, 6.803], [9.433, 0.61, 3.019], [3.388, 4.308, 8.161], [6.882, 10.123, 1.457], [8.832, 2.302, 0.859], [0.062, 2.208, 5.106], [8.653, 4.256, 6.755], [7.104, 0.895, 9.646], [9.886, 1.737, 8.519], [5.393, 5.985, 10.465], [7.841, 1.8, 5.712], [6.85, 7.186, 2.109], [4.795, 4.616, 2.647], [6.615, 2.034, 2.841], [5.994, 9.826, 6.061], [5.816, 9.189, 9.134], [5.326, 2.805, 0.042], [10.515, 7.309, 9.197], [2.212, 4.378, 5.045], [1.403, 6.75, 3.301]], "O": [[10.357, 1.914, 1.989], [2.981, 7.663, 3.257], [4.214, 3.446, 6.67], [9.071, 8.421, 8.743], [0.088, 6.438, 7.673], [5.666, 6.319, 5.667], [3.427, 9.832, 1.825], [6.289, 7.403, 9.489], [0.16, 8.087, 3.538], [9.591, 4.039, 1.144], [1.301, 5.374, 2.087], [7.294, 10.312, 8.513], [6.887, 2.709, 1.094], [3.038, 7.226, 7.748], [2.016, 4.993, 9.501], [3.979, 9.305, 9.758], [1.437, 6.145, 5.026], [3.839, 0.505, 7.319], [3.269, 2.676, 9.15], [7.779, 9.107, 6.21], [3.455, 0.826, 4.411], [8.648, 1.831, 9.917], [1.357, 1.743, 6.418], [5.711, 8.65, 1.782], [1.022, 3.37, 4.013], [9.395, 3.142, 5.429], [4.574, 4.423, 0.725], [8.968, 9.675, 3.49], [5.015, 9.184, 4.605], [9.333, 5.957, 9.694], [9.912, 6.832, 1.46], [0.588, 2.241, 9.54], [1.947, 4.59, 6.91], [10.596, 9.6, 1.228], [8.21, 6.025, 6.823], [5.319, 8.785, 7.394], [9.006, 0.849, 6.947], [7.025, 5.863, 0.728], [3.688, 4.808, 4.115], [1.085, 8.222, 9.906], [8.051, 8.616, 1.155], [6.259, 0.795, 6.063], [3.67, 6.928, 0.165], [5.196, 6.41, 2.622], [8.029, 1.534, 3.896], [7.039, 3.323, 6.502], [3.97, 1.616, 0.518], [2.01, 9.74, 5.871], [5.905, 3.523, 3.613], [4.877, 5.296, 8.799], [8.289, 0.516, 1.446], [5.981, 10.562, 10.666], [5.778, 0.415, 2.575], [10.355, 9.128, 6.495], [8.088, 7.175, 3.454], [5.925, 2.238, 9.232], [9.773, 3.545, 8.044], [10.786, 0.551, 4.344], [1.83, 3.146, 1.001], [10.239, 10.717, 8.795], [2.034, 0.26, 10.545]], "W": [[9.029, 9.778, 7.453], [2.143, 2.092, 10.409], [2.668, 0.525, 6.018], [9.616, 8.486, 2.221]], "Zn": [[0.301, 9.552, 4.79], [0.398, 4.596, 8.55], [0.375, 10.055, 10.31], [2.413, 5.226, 0.501], [7.86, 6.738, 8.568], [5.374, 2.069, 7.333], [7.59, 7.026, 5.279], [5.491, 4.302, 5.477], [5.043, 6.837, 7.452], [4.49, 7.179, 4.425]]}}, "run_times": ["melt and quench on the learned potential PET-MAD-S 1.6 (with VASP's single points, to correct its pressure), 6 runs (98 to 103 atoms): 2,036 to 3,892 s each on 16 vCPUs (AMD EPYC, Intel Xeon).", "r²SCAN+rVV10 relaxation in VASP, 6 runs (98 to 103 atoms): 1,090 to 12,716 s each on 16 vCPUs (AMD EPYC, Intel Xeon).", "r²SCAN response to a field in VASP, 4 runs (98 to 103 atoms): 1,834 to 3,022 s each on 16 vCPUs (AMD EPYC, Intel Xeon).", "r²SCAN+rVV10 force constants in VASP, 4 runs (98 to 103 atoms): 1,467 to 1,907 s each on 16 vCPUs (AMD EPYC).", "r²SCAN+rVV10 elastic constants in VASP, 6 runs (98 to 103 atoms): 1,616 to 3,596 s each on 16 vCPUs (AMD EPYC, Intel Xeon).", "HSE06 levels in VASP, 4 runs (98 to 103 atoms): 235 to 629 s each on 16 vCPUs (AMD EPYC, Intel Xeon).", "r²SCAN optical spectrum in VASP, 4 runs (98 to 103 atoms): 1,834 to 2,684 s each on 16 vCPUs (AMD EPYC)."]}